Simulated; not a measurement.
{"formula": "AgGaSeS", "space_group": "I2_12_12_1", "property": "lattice thermal conductivity", "of": {"temperature_K": 300}, "method": {"name": "the phonons' Boltzmann equation with three-phonon, four-phonon and isotope scattering, and wave-like tunnelling between branches, on forces from r²SCAN", "program": "The DFT code, phono3py 4.13 and FourPhonon 1.3, with our own scripts for the force constants", "known_error": "In our test of r²SCAN near 300 K on 7 crystals with such strongly damped phonons, it was typically a factor of 1.4 from the measured value, and mostly too low."}, "notes": ["Se and S are ordered here on sites with like surroundings, over which a real sample may mix them at random. The conductivity is the ordered model's. Scattering by disorder is left out, so the disordered alloy's may be several times lower, above all where it mixes unlike masses.", "The conductivity is a mean over directions, for the perfect lattice as it is at 0 K, whether or not that survives to this temperature.", "The force constants were fitted to the forces in 178 randomly displaced supercells, with Born charges found by perturbation theory with r²SCAN.", "The strongest bonds set the cubic forces' share, which says little of a loosely held atom.", "The carriers' medians are weighted by the heat that each mode carries, and that of the free path needn't be the product of the other two. These medians follow whichever modes still carry the heat, so more scattering can raise them.", "Branches are counted from the lowest at each wavevector.", "The phonons' mesh has 1,210 wavevectors, and a listed mode's share of the heat is that of all its equivalent wavevectors together. The modes nearest Γ also stand for the longer waves that the mesh misses, so their shares, and those of the lowest frequencies, depend on the mesh. The four-phonon rates are sampled at random, so the lifetime and share of a mode that is scattered mostly that way can be far off.", "Tunnelling between branches is in the conductivity, and is left out of the shares of the heat and of the medians.", "The grains' walls are taken to scatter every phonon. The values by axis within one grain have the bulk crystal's tunnelling.", "Wavevectors q are in the reciprocal axes of the conventional cell.", "The remaining notes are on the crystal's structure and ground state.", "r²SCAN puts Cu's and Ag's filled d levels too high, so such a compound's gap is typically 0.6 to 1.1 eV too narrow, and can close."], "caution": "Some of these results are doubtful; see the notes after them.", "structure": {"cell": {"a": 5.767, "b": 5.989, "c": 10.694}, "sites": [["Ag", "4c", 0, 0.25, 0.1056], ["Ga", "4c", 0, 0.25, 0.6229], ["Se", "4a", 0.2736, 0, 0.25], ["S", "4b", 0.25, 0.5467, 0]], "relaxed_in": "r²SCAN", "starting_structure": "a calculated one from the Open Quantum Materials Database"}, "values": {"conductivity_W_per_m_K": 0.6, "conductivity_by_axis_W_per_m_K": {"a": 0.6, "b": 0.64, "c": 0.55}, "isotopically_pure_conductivity_W_per_m_K": 0.6, "conductivity_in_100_nm_grains_W_per_m_K": 0.56, "conductivity_by_axis_within_one_100_nm_grain_W_per_m_K": {"a": 0.56, "b": 0.59, "c": 0.53}, "frequency_below_which_heat_is_carried_in_100_nm_grains_cm-1": {"50%": 46, "90%": 227}, "percent_of_heat_by_the_lowest_three_branches_in_100_nm_grains": 41, "lattice_thermal_diffusivity_mm2_per_s": 0.35, "isochoric_heat_capacity_MJ_per_m3_K": 1.68, "heat_carriers": {"median_free_path_nm": 3.2, "median_speed_km_per_s": 1.4, "median_lifetime_ps": 2.0, "percent_of_heat_capacity_that_carries_half_the_heat": 3.0}, "frequency_below_which_heat_is_carried_cm-1": {"50%": 43, "90%": 223}, "percent_of_heat_by_frequency_cm-1": {"0 to 50": 57, "50 to 100": 20, "100 to 150": 9, "150 to 200": 1, "200 to 250": 7, "250 to 300": 3, "over 300": 3}, "percent_of_heat_by_branch": {"1": 11, "2": 21, "3": 13, "4": 9, "5": 7, "6": 5, "7 to 24": 35}, "modes_that_carry_the_most_heat": [{"branch": 1, "at": "q = (0, 1/11, 0)", "equivalent_wavevectors": 2, "frequency_cm-1": 11, "speed_km_per_s": 2.0, "lifetime_ps": 41, "percent_of_heat": 2.6}, {"branch": 2, "at": "q = (1/11, 0, 0)", "equivalent_wavevectors": 2, "frequency_cm-1": 11, "speed_km_per_s": 2.0, "lifetime_ps": 35, "percent_of_heat": 2.4}, {"branch": 2, "at": "q = (0, 1/11, 0)", "equivalent_wavevectors": 2, "frequency_cm-1": 11, "speed_km_per_s": 2.1, "lifetime_ps": 25, "percent_of_heat": 1.8}, {"branch": 2, "at": "q = (0, 0, 1/5)", "equivalent_wavevectors": 2, "frequency_cm-1": 13, "speed_km_per_s": 1.9, "lifetime_ps": 24, "percent_of_heat": 1.7}, {"branch": 2, "at": "q = (1/11, 1/11, 1/5)", "equivalent_wavevectors": 8, "frequency_cm-1": 16, "speed_km_per_s": 1.6, "lifetime_ps": 10, "percent_of_heat": 1.5}, {"branch": 1, "at": "q = (0, 0, 1/5)", "equivalent_wavevectors": 2, "frequency_cm-1": 1, "speed_km_per_s": 4.6, "lifetime_ps": 2.6, "percent_of_heat": 1.2}, {"branch": 5, "at": "q = (1/11, 2/11, 0)", "equivalent_wavevectors": 4, "frequency_cm-1": 47, "speed_km_per_s": 3.6, "lifetime_ps": 3.3, "percent_of_heat": 1.1}, {"branch": 4, "at": "q = (0, 1/11, 0)", "equivalent_wavevectors": 2, "frequency_cm-1": 21, "speed_km_per_s": 3.9, "lifetime_ps": 4.3, "percent_of_heat": 1.0}], "heat_capacity_weighted_anharmonic_linewidth_percent_of_frequency": 6.0, "cubic_forces_at_classical_thermal_displacements_percent_of_harmonic": 22, "four_phonon_percent_of_heat_carrying_phonons_scattering": 26, "tunnelling_percent_of_conductivity": 25}, "ground_state": {"method": "r²SCAN", "program": "dft", "energy_above_hull_meV_per_atom": 4, "magnetic_order": "none"}, "notes_on_the_results": {"notes": ["The conductivity would be 46% higher without four-phonon scattering, and 12% lower in the relaxation-time approximation.", "Our own correction for the longest sound waves, which phono3py's mesh samples poorly, gives 6% of the conductivity.", "Tunnelling isn't calculated again for the mean values without four-phonon scattering, with one isotope of each element and in grains, but is held at 0.15 W/(m K).", "By the fitted force constants, the lowest optical mode at Γ is 14 cm⁻¹, with 75% of its kinetic energy on Ag and 15% on Se; and the lowest mode of the waves that double the cell, at the zone-boundary point q = (0, 0, 1), is 25 cm⁻¹, with 75% of its kinetic energy on Ag and 22% on Se. Under 40 cm⁻¹ the fit can be off by tens of cm⁻¹, and can hide a weak instability.", "At 300 K its phonons are strongly damped. Heat then also shifts their frequencies, which is left out, and can change the value by a third or more.", "A separate calculation of its harmonic spectrum, by frozen waves, found no imaginary mode at its own wavevectors."]}, "run_times": {"this_property": ["Drawing of randomly displaced supercells: 2 s on 4 vCPUs (AMD EPYC).", "r²SCAN single point, 96 runs: from 8 s (32 atoms, 12 k-points) to 24 s (40 atoms, 12 k-points) on 16 vCPUs (AMD EPYC), summing to 21 min.", "r²SCAN single point, 86 runs: from 11 s (24 atoms, 9 k-points) to 50 s (24 atoms, 18 k-points) on 4 vCPUs (AMD EPYC), summing to 34 min.", "r²SCAN DFPT permittivity and Born charges with their ground state (8 atoms, 128 k-points, 432-point k-mesh for the density and further k-points of its own for the field's response): 60 s on 16 vCPUs (AMD EPYC).", "phono3py and FourPhonon, phonon Boltzmann transport with three-phonon scattering and randomly sampled four-phonon processes, after a fit of force constants to given forces (8 atoms, 1,210 three-phonon q-points): 2.9 min on 16 vCPUs (AMD EPYC).", "Together these used 8.9 vCPU-hours."]}}